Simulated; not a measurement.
{"formula": "TaW3Mo8", "space_group": "Immm", "property": "relaxed structure and formation energy", "method": {"name": "r²SCAN", "program": "dft", "known_error": "On alloys and other crystals with few anions or none in our tests, it missed measured formation enthalpies by 0.05 eV per atom and volumes by 1.5% on average. Its competing phases and elements may have used any of our builds. Put on one zero, their energies agreed within 0.13 meV per atom in nine of ten, but about one magnetic run in fifty ended in another state."}, "notes": ["A learned potential took the relaxation's first steps, and DFT finished it. No distortion of lower symmetry was looked for, except any that an order of spins or orbitals brings, so the crystal may be unstable against one.", "The values with spin–orbit coupling rest on a further run, with no atom moved. All the others leave it out.", "The hull is built from a list of measured and predicted phases of these elements, in the same method. Most of those were relaxed by a learned potential and then loosely by DFT, which in a few left the potential's cell as it was.", "In our tests the cohesive energies of 22 transition metals missed by 0.4 eV per atom on average, and a compound carries its elements' errors in proportion.", "The states at the Fermi level are averaged over about 0.1 eV.", "A label such as W1 counts that element's sites, in the structure's order.", "The formation energy is relative to bcc Ta, bcc W and bcc Mo."], "caution": "Some of these results are doubtful; see the notes after them.", "values": {"formation_energy_eV_per_atom": -0.052, "energy_above_hull_meV_per_atom": 3, "cohesive_energy_eV_per_atom": 6.46, "band_gap_eV": 0.0, "states_at_fermi_level_per_eV_per_atom": 0.47, "unenhanced_sommerfeld_coefficient_mJ_per_K2_per_mol_of_atoms": 1.11, "density_g_per_cm3": 13.08, "volume_Å3_per_atom": 15.87, "magnetic_order": "none", "formation_energy_with_spin_orbit_eV_per_atom": -0.047, "band_gap_with_spin_orbit_eV": 0.0, "states_at_fermi_level_with_spin_orbit_per_eV_per_atom": 0.47, "dimensions_of_bonding": 3, "is_polar": false, "nearest_neighbours_Å": {"Mo–Mo": 2.71, "W–Mo": 2.74, "Ta–Mo": 2.75}, "neighbours": {"Ta": "10 Mo (4 at 2.75, 4 at 2.76 and 2 at 3.17 Å) and 4 W at 3.17 Å", "W1": "10 Mo (8 at 2.74 and 2 at 3.15 Å) and 4 W at 3.16 Å", "W2": "10 Mo (8 at 2.74 to 2.76 and 2 at 3.16 Å), 2 W at 3.16 Å and 2 Ta at 3.17 Å", "Mo1": "9 Mo (4 at 2.73 to 2.75 and 5 at 3.15 to 3.17 Å), 4 W at 2.74 Å and 1 Ta at 3.17 Å", "Mo2": "9 Mo (4 at 2.71 to 2.73 and 5 at 3.18 to 3.22 Å), 2 Ta at 2.75 Å and 3 W (2 at 2.76 and 1 at 3.15 Å)", "Mo3": "9 Mo (4 at 2.71 to 2.75 and 5 at 3.15 to 3.19 Å), 4 W (1 at 2.74, 2 at 2.75 and 1 at 3.16 Å) and 1 Ta at 2.76 Å"}, "lowest_mixture_of_other_formulas": [{"formula": "TaW5Mo6", "space_group": "Immm", "share_of_atoms": 0.6, "formation_energy_eV_per_atom": -0.059, "structure_is_from": "Alexandria"}, {"formula": "TaMo15", "space_group": "Pm-3m", "share_of_atoms": 0.305, "formation_energy_eV_per_atom": -0.037, "structure_is_by_analogy": true}, {"formula": "Ta3Mo17", "space_group": "C2/m", "share_of_atoms": 0.095, "formation_energy_eV_per_atom": -0.086, "structure_is_from": "our own calculations"}], "energy_above_that_mixture_meV_per_atom": 3}, "structure": {"cell": {"a": 4.471, "b": 8.958, "c": 9.509}, "sites": [["Ta", "2a", 0, 0, 0], ["W", "2d", 0.5, 0, 0.5], ["W", "4h", 0, 0.2493, 0.5], ["Mo", "4i", 0, 0, 0.3333], ["Mo", "4j", 0.5, 0, 0.1692], ["Mo", "8l", 0, 0.2518, 0.1676]], "relaxed_in": "r²SCAN", "before_relaxation": {"source": "a guess, made by putting other elements into another crystal's structure, and relaxing or resizing it with learned potentials", "space_group": "Immm", "cell": {"a": 4.487, "b": 8.972, "c": 9.537}, "sites": [["Ta", "2a", 0, 0, 0], ["W", "2d", 0.5, 0, 0.5], ["W", "4h", 0, 0.2492, 0.5], ["Mo", "4i", 0, 0, 0.3329], ["Mo", "4j", 0.5, 0, 0.1699], ["Mo", "8l", 0, 0.2519, 0.1679]]}}, "notes_on_the_results": {"notes": ["Learned potentials relaxed some other structures of this formula and put them higher, and DFT didn't calculate them, so one may still be lower. The nearest is in space group Cmmm, and is estimated to lie about 5 meV per atom higher.", "The relaxed crystal is itself among the listed phases, one built by analogy with a form of TaNb₃Mo₈.", "No lower state came from starting with parallel spins."]}, "run_times": {"relaxation_and_ground_state": ["The learned potential PET-MAD, first guess at the structure, which DFT may not use (12 atoms): 11 s on 4 vCPUs (AMD EPYC).", "r²SCAN single point, 4 runs (12 atoms): from 11 s (45 k-points, spin-polarised) to 20 s (160 k-points, spin-polarised, light settings) on 4 vCPUs (AMD EPYC), summing to 61 s.", "r²SCAN single point (12 atoms, 540 k-points): 11 s on 16 vCPUs (AMD EPYC).", "r²SCAN relaxation, 2 runs (12 atoms, 6 steps): 13 s (288 k-points) and 22 s (540 k-points) on 16 vCPUs (AMD EPYC).", "r²SCAN single point with band energies (12 atoms, 288 k-points, bands at 192 k-points): 15 s on 16 vCPUs (AMD EPYC).", "r²SCAN single point with density of states (12 atoms, 135 k-points, 1,080-point k-mesh for the density of states): 11 s on 16 vCPUs (AMD EPYC).", "r²SCAN+SOC single point with density of states (12 atoms, 135 k-points, 1,080-point k-mesh for the density of states): 47 s on 16 vCPUs (AMD EPYC).", "Together these used 37 vCPU-minutes."]}}